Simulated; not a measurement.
{"formula": "SrAu2P4", "space_group": "Fddd", "property": "surface energy and band edges", "of": {"face": "(0 0 1)", "termination": "half a plane of Sr, with AuP2 at 1.72 Å beneath it as cut"}, "method": {"name": "r²SCAN on a slab, with HSE06 for the band edges that are marked so", "program": "dft", "known_error": "In our tests on ten faces, ionisation energies were on average 0.4 eV off in HSE06 and 0.8 in r²SCAN, and up to 1.1 and 1.7 too low (MgO), and seven faces' affinities 0.3 and 0.4 eV off on average, and up to 0.9 and 1.2; the surface energy is untested."}, "notes": ["The band edges are the crystal's own, and leave out the face's states in the gap.", "The cut leaves half of one plane on each side, and a face that ends in a whole plane can have very different values.", "The slab is bare and stoichiometric. A learned potential (PET-OMat) chose its cut and starting positions, from which r²SCAN relaxed it, with its middle held. A reconstruction may have been missed.", "The values leave out spin–orbit coupling."], "caution": "The crystal's structure or ground state is in some doubt; see the notes after the results.", "structure": {"origin_choice": 2, "cell": {"a": 6.182, "b": 9.184, "c": 21.999}, "sites": [["Sr", "8a", 0.125, 0.125, 0.125], ["Au", "16g", 0.125, 0.125, 0.2949], ["P", "32h", 0.0551, 0.014, 0.5476]], "relaxed_in": "r²SCAN", "starting_structure": "a calculated one, made by putting other elements into a structure from the Materials Project or the Crystallography Open Database and relaxing it with the learned potential PET-OMat", "slab": {"atoms": 56, "thickness_A": 22.0, "surface_cell": {"a": 6.18, "b": 9.18, "gamma": 90.0}}}, "values": {"surface_energy_J_per_m2": 0.44, "ionisation_energy_eV": 2.68, "electron_affinity_eV": 2.52, "ionisation_energy_hse06_eV": 2.86, "electron_affinity_hse06_eV": 2.47, "gap_at_face_eV": 0.05, "filled_surface_states_above_valence_top_eV": 0.11, "tensile_surface_stress_averaged_over_directions_N_per_m": -1.0, "outer_atoms_move_out_from_slab_middle_A": {"Sr": -0.88}}, "ground_state": {"method": "r²SCAN", "program": "dft", "energy_above_hull_meV_per_atom": 22, "magnetic_order": "none"}, "notes_on_the_results": {"notes": ["The cut breaks 7.0 Sr–P (3.32 Å) bonds per nm², besides 10.6 Sr–Au (3.28 to 3.74 Å) contacts, for the two new faces together.", "The remaining notes are on the crystal's structure and ground state.", "In r²SCAN, a gap as narrow as this crystal's is often half the real one, or less."]}, "run_times": {"this_property": ["The learned potential PET-OMat, first guess at the structure, which DFT may not use (14 atoms): 9 s on 4 vCPUs (Intel Xeon).", "The learned potential PET-OMat, screening and relaxations of candidate slabs, 3 runs (at most 128 atoms): from 1.9 min (1 face) to 12 min (13 faces) on 16 vCPUs, summing to 16 min.", "r²SCAN relaxation in a fixed cell (28 atoms, 12 k-points, cell with vacuum, 5 steps): 4 s on one H100 GPU.", "r²SCAN relaxation in a fixed cell, 8 runs (cell with vacuum): from 45 s (56 atoms, 12 k-points, 5 steps) to 3.3 min (56 atoms, 8 k-points, 17 steps) on 16 vCPUs, summing to 15 min.", "r²SCAN single point, 4 runs: from 29 s (28 atoms, 6 k-points, cell with vacuum) to 54 s (28 atoms, 80 k-points) on 4 vCPUs, summing to 2.9 min.", "r²SCAN single point, 10 runs: from 11 s (56 atoms, 3 k-points, cell with vacuum) to 3.3 min (84 atoms, 36 k-points, cell with vacuum) on 16 vCPUs, summing to 11 min.", "r²SCAN single point with band energies, 2 runs (cell with vacuum): 94 s (56 atoms, 20 k-points, bands at 14 k-points) and 4.5 min (84 atoms, 10 k-points, bands at 17 k-points) on 16 vCPUs (Intel Xeon).", "r²SCAN single point with band energies, 2 runs (14 atoms, bands at 1 k-point): 13 s (75 k-points) and 15 s (72 k-points) on 4 vCPUs (Intel Xeon).", "HSE06 single point with band energies, 3 runs (14 atoms, 75 k-points): from 43 s (bands at 5 k-points) to 61 s (bands at 16 k-points) on 16 vCPUs (AMD EPYC), summing to 2.6 min.", "HSE06 single point, 3 runs (cell with vacuum): from 92 s (28 atoms, 6 k-points) to 8.6 min (56 atoms, 8 k-points) on 16 vCPUs (Intel Xeon), summing to 15 min.", "Together these used 18 vCPU-hours and 4 s of an H100.", "These runs were for 4 cuts of its faces together."]}}